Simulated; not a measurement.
{"material": "Pb on GaP(110)", "family": "semiconductors under one contact", "design": {"semiconductor": "GaP", "face": "(110)", "contact": "Pb"}, "name": "Pb on GaP(110)", "semiconductor": "GaP", "semiconductor_face": "(110)", "contact": "Pb", "contact_structure": "fcc", "contact_space_group": "Fm-3m", "spin": "none, so any magnetic order is left out", "terminating_element": null, "segregated_element": null, "method": "Periodic cells of alternating semiconductor and contact, each with two interfaces and its own orientation of the contact, which takes the strain. The learned potential PET-MAD chose each cell's endings and arrangement. Our DFT code then relaxed all but the semiconductor's middle in r²SCAN (PAW, 480 eV). A barrier joins r²SCAN's Fermi level to the bulk's HSE06 band edges through the electrostatic potential in that middle, with spin–orbit coupling in the valence edge. It and the interface energy are means of the cell's two interfaces. The interface energy is against the bulk semiconductor and the strained contact, whose strain energy is the learned potential's, at the chemical potentials given, which are in the middle of any range that is left free, and against the pure element for any added atoms. That with no reservoir has each cell at the potentials that favour it least, of those that the two crystals allow. A relaxation has settled once its forces are under 0.12 eV/Å and the next step promises under 0.03 eV, or once they are under 0.35 eV/Å and two steps have gained under 0.03 eV.", "check_against_measurements": {"summary": "The calculated electron barriers were compared with 84 published values, for cleanly laid metals and a few silicides on 16 semiconductors, and their difference between two semiconductors under one contact was 0.42 eV off (root mean square), or 0.38 eV without two partly finished cases. Diamond, SiC, GaN and ZnO were then set aside, as their barriers had been 0.6 to 1.2 eV off in separate checks of changing the contact, and on the other eleven it was 0.30 eV off, against 0.58 eV for predicting none, with barriers that were 0.16 eV too low on average, and nearly 0.4 eV on ZnS, ZnTe and CdTe. The difference between two contacts on one III–V crystal was worse than predicting none, and so was that between two nitrides or other such compounds on Si or Ge. On Ge, counting a later comparison, six of the seven contacts that were calculated under 0.35 eV measure 0.49 to 0.60. The ordered alloys, InAs, GaSb, AlSb, AlP, BP, BAs, BeTe, CdSe, the polar faces of CdS, compound contacts on any of these but Si and Ge, hole barriers, interface energies and the effect of changing the face are unchecked.", "properties": {"electron barrier": {"bar": "missed, with an error in a change of 0.42 eV, against a bar of 0.40 and 1.50 for predicting no change, once two partly finished cases are counted", "least_change_taken_as_resolved": "0.45 eV"}}, "failed": {"a barrier's change between two contacts on one III–V crystal": "an error in a change of 0.22 eV, against a bar of 0.40 and 0.17 for predicting no change", "a barrier's change between two nitrides or other such compounds on Si or Ge": "an error in a change of 0.36 eV, against a bar of 0.40 and 0.26 for predicting no change"}}, "notes": ["every interface is clean and at 0 K; the search lets the outer 3 to 4 Å of each crystal mix, which for a reactive metal can take up most or all of the contact, as that may be only 11 Å thick", "the search is short and can miss the lowest arrangement, and the barriers have no image lowering or band bending", "the k-mesh is shifted to leave out the zone's centre, so states at a band's very edge aren't sampled; a negative barrier means that the Fermi level lies in the band, and its size is rough", "VASP supplied the band edges' small steps from the k-mesh to the true extrema, and the spin–orbit shift"], "caution": "Some of these results are doubtful; see the notes after them.", "electron_barrier_eV": 1.45, "hole_barrier_eV": 0.78, "hse06_band_gap_eV": 2.23, "interface_energy_J_per_m2": 0.76, "interface_energy_with_no_reservoir_J_per_m2": 0.83, "values_are": "means over the cells", "cells_without_a_result": 0, "barrier_standard_error_eV": 0.08, "barrier_standard_error_is": "from the 0.14 eV by which such a contact's cells usually scatter", "chemical_potentials_against_the_elements_eV": {"Ga": -0.53, "P": -0.53, "Pb": 0.0}, "cells": [{"contact_face": "(111)", "contact_strains_percent": [3.2, -5.9], "area_angstrom2": 105.0, "formula": "Ga73P75Pb50", "electron_barrier_eV": 1.41, "hole_barrier_eV": 0.82, "interface_energy_J_per_m2": 0.77, "k_mesh": [4, 2, 1], "largest_force_eV_per_angstrom": 0.071, "relaxation_settled": true, "thickest_mixed_layer_angstrom": 0.0, "contact_atoms": 50, "contact_atoms_over_3.6_angstrom_from_the_semiconductors": 30, "structure_from_the_learned_potential": {"lattice_angstrom": [[3.854, 5.45, 0.0], [-11.561, 10.9, 0.0], [-5.741, 2.901, 44.276]], "species": ["Pb", "Pb", "Pb", "Pb", "Pb", "Pb", "Pb", "Pb", "Pb", "Pb", "Pb", "Pb", "Pb", "Pb", "Pb", "Pb", "Pb", "Pb", "Pb", "Pb", "P", "P", "P", "P", "P", "Ga", "Ga", "Ga", "Ga", "Ga", "Ga", "Ga", "Ga", "P", "Ga", "P", "P", "P", "P", "P", "P", "P", "P", "P", "Ga", "Ga", "Ga", "Ga", "Ga", "Ga", "Ga", "Ga", "Ga", "Ga", "P", "P", "P", "P", "P", "Ga", "P", "Ga", "P", "Ga", "P", "Ga", "P", "Ga", "P", "Ga", "P", "Ga", "P", "Ga", "P", "Ga", "P", "Ga", "P", "Ga", "P", "Ga", "P", "Ga", "P", "Ga", "P", "Ga", "P", "Ga", "P", "Ga", "P", "Ga", "P", "Ga", "P", "Ga", "P", "Ga", "P", "Ga", "P", "Ga", "P", "Ga", "P", "Ga", "P", "Ga", "P", "Ga", "P", "Ga", "P", "Ga", "P", "Ga", "P", "Ga", "P", "Ga", "P", "Ga", "P", "Ga", "P", "Ga", "P", "P", "P", "P", "P", "P", "Ga", "Ga", "Ga", "Ga", "Ga", "Ga", "Ga", "Ga", "Ga", "Ga", "P", "P", "P", "P", "P", "P", "P", "P", "P", "P", "Ga", "Ga", "Ga", "Ga", "Ga", "Ga", "Ga", "Ga", "Ga", "P", "P", "P", "P", "P", "Pb", "Pb", "Pb", "Pb", "Pb", "Pb", "Pb", "Pb", "Pb", "Pb", "Pb", "Pb", "Pb", "Pb", "Pb", "Pb", "Pb", "Pb", "Pb", "Pb", "Pb", "Pb", "Pb", "Pb", "Pb", "Pb", "Pb", "Pb", "Pb", "Pb"], "cartesian_positions_angstrom": [[-8.152, 12.894, -19.647], [-3.279, 8.4, -19.502], [0.177, 8.07, -19.687], [-4.941, 11.577, -19.403], [-0.147, 2.251, -19.654], [-6.789, 8.875, -18.942], [-1.776, 5.289, -18.624], [-9.964, 10.128, -18.756], [1.844, 4.971, -18.614], [-5.398, 5.798, -18.582], [-6.223, 12.651, -16.346], [-3.76, 4.752, -16.027], [1.802, 7.498, -16.26], [-9.64, 12.745, -16.274], [-0.022, 4.474, -15.946], [-7.796, 15.378, -15.964], [-1.793, 7.662, -16.164], [-7.945, 9.667, -15.964], [-5.01, 8.213, -15.984], [-3.815, 10.616, -13.98], [-5.667, 6.957, -13.601], [-5.868, 12.302, -13.61], [1.939, 6.9, -13.52], [-9.655, 12.299, -13.515], [-1.846, 6.92, -13.477], [-3.772, 5.61, -13.343], [-7.754, 10.95, -13.363], [-7.727, 16.444, -13.354], [0.042, 5.554, -13.339], [-5.785, 13.599, -11.622], [-5.753, 8.179, -11.57], [-1.916, 2.763, -11.563], [-9.63, 13.629, -11.568], [-3.83, 4.127, -11.54], [-1.908, 8.224, -11.519], [-7.709, 9.493, -11.55], [-7.705, 14.972, -11.549], [0.019, 4.095, -11.525], [-3.838, 9.548, -11.525], [-5.791, 12.256, -9.663], [-5.772, 6.818, -9.638], [-9.627, 12.258, -9.639], [1.941, 6.827, -9.639], [-1.9, 6.829, -9.613], [-7.709, 10.882, -9.63], [-7.7, 16.352, -9.624], [-3.832, 5.478, -9.606], [-3.851, 10.92, -9.623], [0.019, 5.464, -9.601], [-5.782, 13.62, -7.726], [-5.772, 8.181, -7.711], [-9.627, 13.621, -7.708], [-1.918, 2.733, -7.706], [-1.917, 8.193, -7.695], [-3.841, 4.098, -7.696], [-7.705, 14.986, -7.705], [-7.708, 9.529, -7.702], [-3.849, 9.546, -7.703], [0.011, 4.086, -7.693], [-7.705, 10.899, -5.779], [-5.781, 12.265, -5.789], [-3.848, 5.459, -5.771], [-1.921, 6.818, -5.778], [-3.853, 10.905, -5.776], [-5.779, 6.815, -5.783], [-11.558, 10.901, -5.777], [-9.631, 12.26, -5.782], [0.006, 5.455, -5.773], [1.931, 6.815, -5.782], [-5.781, 13.625, -3.854], [-7.708, 9.538, -3.854], [-1.927, 8.175, -3.854], [-3.854, 4.088, -3.854], [-5.781, 8.175, -3.854], [-3.854, 9.538, -3.854], [1.927, 2.725, -3.854], [-7.708, 14.988, -3.854], [-1.927, 2.725, -3.854], [0.0, 4.088, -3.854], [-7.708, 10.9, -1.927], [-5.781, 12.262, -1.927], [-3.854, 5.45, -1.927], [-1.927, 6.812, -1.927], [-3.854, 10.9, -1.927], [-5.781, 6.812, -1.927], [0.0, 0.0, -1.927], [-9.634, 12.262, -1.927], [0.0, 5.45, -1.927], [1.927, 6.812, -1.927], [-5.781, 13.625, 0.0], [-7.708, 9.538, 0.0], [-1.927, 8.175, 0.0], [-3.854, 4.088, 0.0], [-5.781, 8.175, 0.0], [-3.854, 9.538, 0.0], [1.927, 2.725, 0.0], [-7.708, 14.988, 0.0], [-1.927, 2.725, 0.0], [0.0, 4.088, 0.0], [-7.708, 10.9, 1.927], [-5.781, 12.262, 1.927], [-3.854, 5.45, 1.927], [-1.927, 6.812, 1.927], [-3.854, 10.9, 1.927], [-5.781, 6.812, 1.927], [-11.561, 10.9, 1.927], [-9.634, 12.262, 1.927], [0.0, 5.45, 1.927], [1.927, 6.812, 1.927], [-5.781, 13.625, 3.854], [-7.708, 9.538, 3.854], [-1.927, 8.175, 3.854], [-3.854, 4.088, 3.854], [-5.781, 8.175, 3.854], [-3.854, 9.538, 3.854], [1.927, 2.725, 3.854], [-7.708, 14.988, 3.854], [-1.927, 2.725, 3.854], [0.0, 4.088, 3.854], [-7.708, 10.906, 5.774], [-5.781, 12.265, 5.777], [-3.858, 5.448, 5.778], [-1.931, 6.807, 5.78], [-3.855, 10.902, 5.775], [-5.783, 6.812, 5.781], [-11.567, 10.902, 5.778], [-9.639, 12.262, 5.781], [-0.004, 5.447, 5.78], [1.92, 6.811, 5.787], [-3.855, 9.53, 7.693], [-7.716, 14.987, 7.701], [-7.708, 9.541, 7.696], [-3.864, 4.079, 7.702], [-0.013, 4.072, 7.7], [-5.783, 13.635, 7.697], [-5.784, 8.176, 7.707], [-1.932, 8.164, 7.709], [-9.639, 13.623, 7.711], [-1.941, 2.712, 7.726], [-3.852, 10.904, 9.604], [-7.724, 16.356, 9.624], [-7.704, 10.916, 9.61], [-3.865, 5.44, 9.623], [-0.02, 5.421, 9.629], [-5.772, 12.268, 9.614], [-5.784, 6.817, 9.638], [-1.938, 6.797, 9.636], [-9.645, 12.255, 9.636], [1.898, 6.795, 9.661], [-7.716, 14.981, 11.525], [-3.859, 9.531, 11.524], [-3.878, 4.057, 11.543], [-0.027, 4.027, 11.546], [-7.708, 9.562, 11.541], [-5.786, 13.656, 11.523], [-1.948, 8.164, 11.568], [-5.793, 8.199, 11.565], [-9.632, 13.613, 11.568], [-1.958, 2.685, 11.621], [-3.833, 10.992, 13.338], [-3.899, 5.529, 13.346], [-0.07, 5.488, 13.353], [-7.651, 11.044, 13.344], [-5.725, 12.353, 13.484], [-1.974, 6.831, 13.513], [-5.79, 6.89, 13.524], [1.812, 6.842, 13.612], [-9.55, 12.387, 13.599], [-7.7, 16.051, 13.979], [-8.905, 13.648, 15.983], [-0.296, 4.186, 15.939], [-5.68, 13.142, 16.162], [-3.994, 4.456, 15.95], [-3.898, 9.932, 15.953], [-1.994, 7.279, 16.272], [-5.941, 7.516, 16.26], [-7.645, 10.234, 16.05], [1.421, 7.175, 16.348], [-9.271, 11.286, 18.63], [-2.276, 4.673, 18.742], [-2.015, 10.464, 18.613], [-5.625, 10.801, 18.63], [0.911, 3.495, 18.919], [-4.037, 7.76, 19.656], [-1.109, 0.777, 19.422], [-7.566, 8.169, 19.694], [-7.166, 13.909, 19.524], [-0.503, 7.478, 19.648], [-5.747, 8.08, 22.548], [-3.811, 10.787, 21.729], [-7.442, 11.087, 21.682], [-9.378, 8.386, 22.624], [2.979, 4.233, 22.274], [-0.468, 4.604, 21.851], [1.044, 1.508, 22.016], [-2.406, 1.888, 22.399], [-2.182, 7.715, 22.539], [-4.084, 4.959, 21.742]]}, "structure_relaxed_in_r2scan": {"lattice_angstrom": [[3.854, 5.45, 0.0], [-11.561, 10.9, 0.0], [-5.636, 2.888, 44.255]], "species": ["Pb", "Pb", "Pb", "Pb", "Pb", "Pb", "Pb", "Pb", "Pb", "Pb", "Pb", "Pb", "Pb", "Pb", "Pb", "Pb", "Pb", "Pb", "Pb", "Pb", "P", "P", "P", "P", "P", "Ga", "Ga", "Ga", "Ga", "Ga", "Ga", "Ga", "Ga", "P", "Ga", "P", "P", "P", "P", "P", "P", "P", "P", "P", "Ga", "Ga", "Ga", "Ga", "Ga", "Ga", "Ga", "Ga", "Ga", "Ga", "P", "P", "P", "P", "P", "Ga", "P", "Ga", "P", "Ga", "P", "Ga", "P", "Ga", "P", "Ga", "P", "Ga", "P", "Ga", "P", "Ga", "P", "Ga", "P", "Ga", "P", "Ga", "P", "Ga", "P", "Ga", "P", "Ga", "P", "Ga", "P", "Ga", "P", "Ga", "P", "Ga", "P", "Ga", "P", "Ga", "P", "Ga", "P", "Ga", "P", "Ga", "P", "Ga", "P", "Ga", "P", "Ga", "P", "Ga", "P", "Ga", "P", "Ga", "P", "Ga", "P", "Ga", "P", "Ga", "P", "Ga", "P", "Ga", "P", "P", "P", "P", "P", "P", "Ga", "Ga", "Ga", "Ga", "Ga", "Ga", "Ga", "Ga", "Ga", "Ga", "P", "P", "P", "P", "P", "P", "P", "P", "P", "P", "Ga", "Ga", "Ga", "Ga", "Ga", "Ga", "Ga", "Ga", "Ga", "P", "P", "P", "P", "P", "Pb", "Pb", "Pb", "Pb", "Pb", "Pb", "Pb", "Pb", "Pb", "Pb", "Pb", "Pb", "Pb", "Pb", "Pb", "Pb", "Pb", "Pb", "Pb", "Pb", "Pb", "Pb", "Pb", "Pb", "Pb", "Pb", "Pb", "Pb", "Pb", "Pb"], "cartesian_positions_angstrom": [[-8.464, 12.782, -19.769], [-3.343, 8.413, -19.438], [0.069, 8.158, -19.796], [-4.98, 11.638, -19.277], [-0.362, 2.303, -19.806], [-6.782, 8.867, -18.974], [-1.863, 5.338, -18.58], [-9.961, 9.69, -18.977], [1.817, 5.003, -18.464], [-5.446, 5.775, -18.569], [-6.196, 12.592, -16.286], [-3.735, 4.748, -16.027], [1.833, 7.497, -16.211], [-9.573, 12.734, -16.27], [-0.044, 4.496, -15.94], [-7.642, 15.415, -16.06], [-1.785, 7.673, -16.114], [-7.989, 9.72, -15.99], [-5.06, 8.252, -15.992], [-3.786, 10.601, -13.991], [-5.666, 6.96, -13.605], [-5.828, 12.295, -13.573], [1.954, 6.868, -13.51], [-9.639, 12.305, -13.524], [-1.855, 6.915, -13.453], [-3.785, 5.603, -13.367], [-7.73, 10.959, -13.399], [-7.701, 16.42, -13.402], [0.033, 5.558, -13.337], [-5.763, 13.606, -11.61], [-5.743, 8.176, -11.572], [-1.911, 2.758, -11.571], [-9.614, 13.631, -11.58], [-3.826, 4.123, -11.546], [-1.902, 8.224, -11.504], [-7.69, 9.505, -11.56], [-7.687, 14.971, -11.561], [0.026, 4.084, -11.528], [-3.829, 9.538, -11.514], [-5.778, 12.261, -9.661], [-5.765, 6.815, -9.641], [-9.618, 12.259, -9.654], [1.945, 6.824, -9.649], [-1.893, 6.823, -9.612], [-7.698, 10.885, -9.642], [-7.695, 16.351, -9.643], [-3.827, 5.472, -9.614], [-3.843, 10.918, -9.626], [0.024, 5.456, -9.609], [-5.778, 13.62, -7.725], [-5.769, 8.178, -7.714], [-9.622, 13.615, -7.717], [-1.915, 2.725, -7.71], [-1.915, 8.186, -7.694], [-3.838, 4.094, -7.7], [-7.701, 14.989, -7.714], [-7.702, 9.534, -7.709], [-3.844, 9.546, -7.704], [0.016, 4.083, -7.697], [-7.704, 10.896, -5.782], [-5.779, 12.266, -5.787], [-3.848, 5.454, -5.776], [-1.918, 6.815, -5.775], [-3.851, 10.902, -5.778], [-5.776, 6.816, -5.783], [-11.556, 10.897, -5.783], [-9.628, 12.262, -5.783], [0.007, 5.45, -5.776], [1.934, 6.814, -5.782], [-5.781, 13.625, -3.854], [-7.708, 9.538, -3.854], [-1.927, 8.175, -3.854], [-3.854, 4.088, -3.854], [-5.781, 8.175, -3.854], [-3.854, 9.538, -3.854], [1.927, 2.725, -3.854], [-7.708, 14.988, -3.854], [-1.927, 2.725, -3.854], [0.0, 4.088, -3.854], [-7.708, 10.9, -1.927], [-5.781, 12.262, -1.927], [-3.854, 5.45, -1.927], [-1.927, 6.812, -1.927], [-3.854, 10.9, -1.927], [-5.781, 6.812, -1.927], [0.0, 0.0, -1.927], [-9.634, 12.262, -1.927], [0.0, 5.45, -1.927], [1.927, 6.812, -1.927], [-5.781, 13.625, 0.0], [-7.708, 9.538, 0.0], [-1.927, 8.175, 0.0], [-3.854, 4.088, 0.0], [-5.781, 8.175, 0.0], [-3.854, 9.538, 0.0], [1.927, 2.725, 0.0], [-7.708, 14.988, 0.0], [-1.927, 2.725, 0.0], [0.0, 4.088, 0.0], [-7.708, 10.9, 1.927], [-5.781, 12.262, 1.927], [-3.854, 5.45, 1.927], [-1.927, 6.812, 1.927], [-3.854, 10.9, 1.927], [-5.781, 6.812, 1.927], [-11.561, 10.9, 1.927], [-9.634, 12.262, 1.927], [0.0, 5.45, 1.927], [1.927, 6.812, 1.927], [-5.781, 13.625, 3.854], [-7.708, 9.538, 3.854], [-1.927, 8.175, 3.854], [-3.854, 4.088, 3.854], [-5.781, 8.175, 3.854], [-3.854, 9.538, 3.854], [1.927, 2.725, 3.854], [-7.708, 14.988, 3.854], [-1.927, 2.725, 3.854], [0.0, 4.088, 3.854], [-7.705, 10.903, 5.777], [-5.777, 12.265, 5.777], [-3.853, 5.446, 5.783], [-1.925, 6.811, 5.783], [-3.851, 10.9, 5.777], [-5.777, 6.814, 5.782], [-11.563, 10.901, 5.779], [-9.633, 12.265, 5.783], [-0.001, 5.446, 5.782], [1.925, 6.814, 5.787], [-3.846, 9.534, 7.699], [-7.706, 14.993, 7.706], [-7.7, 9.543, 7.703], [-3.855, 4.087, 7.712], [-0.002, 4.082, 7.707], [-5.776, 13.634, 7.698], [-5.776, 8.175, 7.711], [-1.924, 8.165, 7.716], [-9.63, 13.626, 7.713], [-1.931, 2.718, 7.725], [-3.84, 10.907, 9.612], [-7.707, 16.364, 9.63], [-7.692, 10.919, 9.62], [-3.853, 5.449, 9.64], [-0.003, 5.435, 9.638], [-5.758, 12.27, 9.618], [-5.772, 6.825, 9.65], [-1.923, 6.807, 9.653], [-9.63, 12.262, 9.639], [1.919, 6.808, 9.661], [-7.695, 14.983, 11.519], [-3.838, 9.537, 11.533], [-3.85, 4.067, 11.558], [0.003, 4.054, 11.555], [-7.691, 9.569, 11.552], [-5.766, 13.668, 11.516], [-1.924, 8.176, 11.581], [-5.775, 8.209, 11.572], [-9.61, 13.625, 11.566], [-1.924, 2.705, 11.609], [-3.823, 11.003, 13.35], [-3.866, 5.523, 13.392], [-0.039, 5.511, 13.389], [-7.652, 11.036, 13.386], [-5.72, 12.35, 13.463], [-1.949, 6.851, 13.528], [-5.764, 6.876, 13.514], [1.862, 6.849, 13.578], [-9.537, 12.399, 13.59], [-7.662, 16.049, 13.995], [-8.939, 13.668, 15.979], [-0.317, 4.188, 15.944], [-5.694, 13.191, 16.095], [-3.875, 4.455, 16.026], [-3.828, 9.913, 15.939], [-1.942, 7.224, 16.291], [-5.91, 7.538, 16.214], [-7.641, 10.23, 16.055], [1.432, 7.079, 16.296], [-9.246, 11.3, 18.66], [-2.192, 4.181, 18.889], [-1.983, 10.516, 18.474], [-5.644, 10.884, 18.487], [1.014, 3.555, 18.936], [-4.214, 7.889, 19.773], [-1.042, 0.881, 19.284], [-7.649, 8.337, 19.835], [-7.189, 13.954, 19.451], [-0.812, 7.348, 19.751], [-5.809, 8.133, 22.595], [-3.848, 10.834, 21.642], [-7.495, 11.283, 21.685], [-9.473, 8.596, 22.658], [2.779, 4.06, 22.196], [-0.506, 4.587, 21.928], [0.861, 1.325, 22.091], [-2.433, 1.868, 22.239], [-2.283, 7.725, 22.644], [-4.128, 4.972, 21.566]]}}, {"contact_face": "(111)", "contact_strains_percent": [3.2, -5.9], "area_angstrom2": 105.0, "formula": "Ga70P70Pb50", "electron_barrier_eV": 1.46, "hole_barrier_eV": 0.78, "interface_energy_J_per_m2": 0.78, "k_mesh": [4, 2, 1], "largest_force_eV_per_angstrom": 0.061, "relaxation_settled": true, "thickest_mixed_layer_angstrom": 0.0, "contact_atoms": 50, "contact_atoms_over_3.6_angstrom_from_the_semiconductors": 30, "structure_from_the_learned_potential": {"lattice_angstrom": [[-7.707, 5.45, 0.0], [-3.854, -10.9, 0.0], [-0.221, 7.14, 42.569]], "species": ["Pb", "Pb", "Pb", "Pb", "Pb", "Pb", "Pb", "Pb", "Pb", "Pb", "Pb", "Pb", "Pb", "Pb", "Pb", "Pb", "Pb", "Pb", "Pb", "Pb", "P", "Ga", "P", "Ga", "P", "Ga", "P", "Ga", "P", "Ga", "P", "P", "P", "P", "P", "Ga", "Ga", "Ga", "Ga", "Ga", "Ga", "Ga", "Ga", "Ga", "Ga", "P", "P", "P", "P", "P", "Ga", "P", "Ga", "P", "Ga", "P", "Ga", "P", "Ga", "P", "Ga", "P", "Ga", "P", "Ga", "P", "Ga", "P", "Ga", "P", "Ga", "P", "Ga", "P", "Ga", "P", "Ga", "P", "Ga", "P", "Ga", "P", "Ga", "P", "Ga", "P", "Ga", "P", "Ga", "P", "Ga", "P", "Ga", "P", "Ga", "P", "Ga", "P", "Ga", "P", "Ga", "P", "Ga", "P", "Ga", "P", "Ga", "P", "Ga", "P", "Ga", "P", "Ga", "P", "Ga", "P", "Ga", "P", "Ga", "P", "P", "P", "P", "P", "P", "Ga", "Ga", "Ga", "Ga", "Ga", "Ga", "Ga", "Ga", "Ga", "Ga", "P", "P", "P", "P", "P", "P", "P", "P", "P", "P", "Ga", "Ga", "Ga", "Ga", "Ga", "Ga", "Ga", "Ga", "Ga", "Ga", "P", "P", "P", "P", "P", "Pb", "Pb", "Pb", "Pb", "Pb", "Pb", "Pb", "Pb", "Pb", "Pb", "Pb", "Pb", "Pb", "Pb", "Pb", "Pb", "Pb", "Pb", "Pb", "Pb", "Pb", "Pb", "Pb", "Pb", "Pb", "Pb", "Pb", "Pb", "Pb", "Pb"], "cartesian_positions_angstrom": [[-7.984, -6.856, -17.59], [-3.772, -11.232, -17.721], [-6.115, -1.416, -17.41], [-1.798, -5.782, -17.577], [-4.64, -7.999, -16.894], [-2.54, -2.574, -17.086], [-5.359, -4.626, -17.298], [-3.393, 0.785, -17.571], [-8.921, -3.583, -17.215], [-6.761, 1.903, -17.137], [-5.846, -9.173, -14.147], [-1.712, -3.514, -14.137], [-5.8, 1.83, -14.082], [-9.56, -3.596, -14.106], [-5.913, -3.713, -14.16], [-7.731, -0.8, -14.328], [-7.575, 4.743, -14.256], [-4.011, -0.807, -14.384], [-3.663, -6.05, -14.268], [-7.782, -6.297, -14.26], [-7.684, -1.315, -11.579], [-5.775, -8.142, -11.508], [-3.854, -1.315, -11.621], [-1.915, -2.628, -11.466], [-7.691, 4.154, -11.556], [-5.79, 2.791, -11.423], [-3.846, -6.782, -11.601], [-9.61, -2.643, -11.442], [-7.705, -6.795, -11.556], [-5.769, -2.672, -11.481], [-5.772, 1.348, -9.598], [-1.919, -4.086, -9.634], [-1.923, 1.359, -9.627], [-9.62, -4.082, -9.608], [-5.769, -4.096, -9.626], [-7.7, 0.012, -9.638], [-3.843, -5.444, -9.66], [-3.845, -0.001, -9.659], [-7.697, 5.48, -9.626], [-7.698, -5.437, -9.639], [-5.773, 2.73, -7.684], [-1.92, -2.724, -7.7], [-5.777, -8.171, -7.703], [-5.772, -2.724, -7.699], [-9.627, -2.714, -7.686], [-7.699, -1.36, -7.707], [-3.847, -1.364, -7.718], [-3.85, -6.807, -7.72], [-7.702, -6.808, -7.708], [-7.701, 4.091, -7.708], [-3.847, -0.004, -5.785], [-5.777, -4.09, -5.777], [-7.704, -5.449, -5.779], [-5.775, 1.357, -5.772], [0.001, -0.001, -5.779], [-1.924, -4.09, -5.778], [-3.85, -5.452, -5.783], [-5.778, -9.538, -5.78], [-7.703, 0.0, -5.779], [-9.633, -4.09, -5.774], [-5.781, -8.175, -3.854], [-3.854, -1.362, -3.854], [-5.781, -2.725, -3.854], [-7.708, -6.812, -3.854], [-9.634, -2.725, -3.854], [-7.708, 4.088, -3.854], [-1.927, -2.725, -3.854], [-3.854, -6.812, -3.854], [-5.781, 2.725, -3.854], [-7.708, -1.362, -3.854], [-3.854, -5.45, -1.927], [-5.781, -9.538, -1.927], [-3.854, 0.0, -1.927], [-5.781, -4.088, -1.927], [-7.708, 0.0, -1.927], [-9.634, -4.088, -1.927], [-3.854, -10.9, -1.927], [-1.927, -4.088, -1.927], [-7.708, -5.45, -1.927], [-5.781, 1.362, -1.927], [-1.927, -2.725, 0.0], [-3.854, -6.812, 0.0], [-5.781, -8.175, 0.0], [-3.854, -1.362, 0.0], [-5.781, 2.725, 0.0], [-7.708, -1.362, 0.0], [-9.634, -2.725, 0.0], [-7.708, 4.088, 0.0], [-5.781, -2.725, 0.0], [-7.708, -6.812, 0.0], [-3.854, -10.9, 1.927], [-1.927, -4.088, 1.927], [-3.854, -5.45, 1.927], [-5.781, -9.538, 1.927], [-7.708, -5.45, 1.927], [-5.781, 1.362, 1.927], [-7.708, 0.0, 1.927], [-9.634, -4.088, 1.927], [-3.854, 0.0, 1.927], [-5.781, -4.088, 1.927], [-9.634, -2.725, 3.854], [-7.708, 4.088, 3.854], [-1.927, -2.725, 3.854], [-3.854, -6.812, 3.854], [-5.781, -2.725, 3.854], [-7.708, -6.812, 3.854], [-5.781, 2.725, 3.854], [-7.708, -1.362, 3.854], [-5.781, -8.175, 3.854], [-3.854, -1.362, 3.854], [-7.712, -0.002, 5.78], [-9.638, -4.089, 5.781], [-3.857, -10.901, 5.78], [-1.93, -4.088, 5.782], [-3.857, 0.001, 5.775], [-5.784, -4.089, 5.78], [-7.711, -5.45, 5.776], [-5.786, 1.36, 5.779], [-3.856, -5.449, 5.778], [-5.784, -9.54, 5.779], [-7.716, -6.82, 7.697], [-3.86, -1.37, 7.694], [-7.714, -1.369, 7.705], [-3.86, -6.819, 7.699], [-7.715, 4.082, 7.705], [-5.79, 2.719, 7.706], [-5.787, -8.179, 7.705], [-1.932, -2.73, 7.713], [-9.641, -2.73, 7.71], [-5.786, -2.729, 7.708], [-3.863, -0.005, 9.613], [-7.718, -0.008, 9.633], [-7.714, -5.449, 9.613], [-7.719, 5.446, 9.632], [-3.862, -5.455, 9.624], [-5.791, 1.356, 9.632], [-1.938, 1.356, 9.63], [-9.644, -4.092, 9.639], [-5.789, -4.091, 9.634], [-1.936, -4.094, 9.642], [-3.869, -1.388, 11.525], [-7.724, -1.376, 11.564], [-7.714, -6.826, 11.529], [-7.726, 4.073, 11.557], [-3.865, -6.836, 11.54], [-5.794, 2.74, 11.554], [-5.792, -8.177, 11.562], [-9.647, -2.733, 11.58], [-1.941, -2.736, 11.584], [-5.796, -2.725, 11.57], [-7.714, 0.074, 13.403], [-3.885, 0.066, 13.338], [-7.701, -5.388, 13.361], [-3.866, -5.405, 13.383], [-7.738, 5.475, 13.433], [-5.788, 1.42, 13.491], [-1.95, 1.378, 13.494], [-9.651, -4.085, 13.516], [-1.946, -4.058, 13.542], [-5.782, -4.05, 13.514], [-7.515, -0.804, 16.091], [-3.92, -0.908, 15.984], [-7.653, -6.362, 16.007], [-7.776, 4.478, 16.129], [-4.006, -6.484, 16.026], [-5.702, 2.013, 16.2], [-5.884, -9.068, 16.212], [-9.461, -3.345, 16.17], [-2.152, -3.567, 16.298], [-5.795, -3.556, 16.276], [-10.339, -5.084, 18.914], [-8.268, 0.369, 19.052], [-4.786, -0.644, 19.04], [-6.935, -6.103, 19.077], [-4.147, -3.913, 19.468], [-3.394, -7.138, 19.127], [-2.182, 1.576, 19.634], [-1.4, -1.724, 19.26], [-7.628, -2.841, 19.474], [-5.63, 2.594, 19.614], [-9.5, -3.186, 22.249], [-6.041, -4.28, 22.213], [-2.48, -5.378, 22.138], [-8.646, -6.464, 22.327], [-5.21, -7.525, 22.335], [-7.59, 2.289, 22.263], [-4.09, 1.155, 22.351], [-0.501, 0.099, 22.197], [-6.72, -0.981, 22.21], [-3.282, -2.075, 22.213]]}, "structure_relaxed_in_r2scan": {"lattice_angstrom": [[-7.707, 5.45, 0.0], [-3.854, -10.9, 0.0], [-0.215, 7.468, 42.791]], "species": ["Pb", "Pb", "Pb", "Pb", "Pb", "Pb", "Pb", "Pb", "Pb", "Pb", "Pb", "Pb", "Pb", "Pb", "Pb", "Pb", "Pb", "Pb", "Pb", "Pb", "P", "Ga", "P", "Ga", "P", "Ga", "P", "Ga", "P", "Ga", "P", "P", "P", "P", "P", "Ga", "Ga", "Ga", "Ga", "Ga", "Ga", "Ga", "Ga", "Ga", "Ga", "P", "P", "P", "P", "P", "Ga", "P", "Ga", "P", "Ga", "P", "Ga", "P", "Ga", "P", "Ga", "P", "Ga", "P", "Ga", "P", "Ga", "P", "Ga", "P", "Ga", "P", "Ga", "P", "Ga", "P", "Ga", "P", "Ga", "P", "Ga", "P", "Ga", "P", "Ga", "P", "Ga", "P", "Ga", "P", "Ga", "P", "Ga", "P", "Ga", "P", "Ga", "P", "Ga", "P", "Ga", "P", "Ga", "P", "Ga", "P", "Ga", "P", "Ga", "P", "Ga", "P", "Ga", "P", "Ga", "P", "Ga", "P", "Ga", "P", "P", "P", "P", "P", "P", "Ga", "Ga", "Ga", "Ga", "Ga", "Ga", "Ga", "Ga", "Ga", "Ga", "P", "P", "P", "P", "P", "P", "P", "P", "P", "P", "Ga", "Ga", "Ga", "Ga", "Ga", "Ga", "Ga", "Ga", "Ga", "Ga", "P", "P", "P", "P", "P", "Pb", "Pb", "Pb", "Pb", "Pb", "Pb", "Pb", "Pb", "Pb", "Pb", "Pb", "Pb", "Pb", "Pb", "Pb", "Pb", "Pb", "Pb", "Pb", "Pb", "Pb", "Pb", "Pb", "Pb", "Pb", "Pb", "Pb", "Pb", "Pb", "Pb"], "cartesian_positions_angstrom": [[-7.94, -6.975, -17.777], [-3.852, -11.225, -17.875], [-6.179, -1.4, -17.594], [-1.79, -5.894, -17.653], [-4.69, -8.06, -17.043], [-2.438, -2.714, -17.248], [-5.484, -4.638, -17.423], [-3.354, 0.651, -17.74], [-8.954, -3.694, -17.334], [-6.819, 1.888, -17.282], [-5.898, -9.023, -14.213], [-1.885, -3.424, -14.191], [-5.769, 2.003, -14.214], [-9.526, -3.491, -14.203], [-5.818, -3.516, -14.295], [-7.766, -0.677, -14.194], [-7.636, 4.798, -14.165], [-3.939, -0.703, -14.248], [-3.689, -6.072, -14.193], [-7.698, -6.173, -14.163], [-7.688, -1.34, -11.54], [-5.771, -8.152, -11.533], [-3.855, -1.314, -11.559], [-1.912, -2.629, -11.473], [-7.69, 4.143, -11.516], [-5.792, 2.752, -11.48], [-3.837, -6.805, -11.557], [-9.61, -2.683, -11.467], [-7.712, -6.81, -11.521], [-5.76, -2.702, -11.528], [-5.778, 1.354, -9.603], [-1.917, -4.087, -9.632], [-1.924, 1.366, -9.626], [-9.622, -4.097, -9.604], [-5.769, -4.098, -9.636], [-7.699, 0.012, -9.62], [-3.84, -5.44, -9.639], [-3.85, 0.016, -9.624], [-7.705, 5.479, -9.597], [-7.697, -5.441, -9.619], [-5.775, 2.736, -7.693], [-1.923, -2.721, -7.702], [-5.777, -8.164, -7.705], [-5.773, -2.721, -7.712], [-9.629, -2.714, -7.693], [-7.702, -1.362, -7.702], [-3.848, -1.361, -7.706], [-3.848, -6.806, -7.71], [-7.702, -6.807, -7.697], [-7.705, 4.09, -7.694], [-3.85, 0.0, -5.779], [-5.778, -4.085, -5.782], [-7.704, -5.445, -5.775], [-5.777, 1.362, -5.775], [0.0, 0.003, -5.773], [-1.924, -4.089, -5.779], [-3.852, -5.449, -5.78], [-5.779, -9.535, -5.78], [-7.703, 0.001, -5.777], [-9.633, -4.087, -5.775], [-5.781, -8.175, -3.854], [-3.854, -1.362, -3.854], [-5.781, -2.725, -3.854], [-7.708, -6.812, -3.854], [-9.634, -2.725, -3.854], [-7.708, 4.088, -3.854], [-1.927, -2.725, -3.854], [-3.854, -6.812, -3.854], [-5.781, 2.725, -3.854], [-7.708, -1.362, -3.854], [-3.854, -5.45, -1.927], [-5.781, -9.538, -1.927], [-3.854, 0.0, -1.927], [-5.781, -4.088, -1.927], [-7.708, 0.0, -1.927], [-9.634, -4.088, -1.927], [-3.854, -10.9, -1.927], [-1.927, -4.088, -1.927], [-7.708, -5.45, -1.927], [-5.781, 1.362, -1.927], [-1.927, -2.725, 0.0], [-3.854, -6.812, 0.0], [-5.781, -8.175, 0.0], [-3.854, -1.362, 0.0], [-5.781, 2.725, 0.0], [-7.708, -1.362, 0.0], [-9.634, -2.725, 0.0], [-7.708, 4.088, 0.0], [-5.781, -2.725, 0.0], [-7.708, -6.812, 0.0], [-3.854, -10.9, 1.927], [-1.927, -4.088, 1.927], [-3.854, -5.45, 1.927], [-5.781, -9.538, 1.927], [-7.708, -5.45, 1.927], [-5.781, 1.362, 1.927], [-7.708, 0.0, 1.927], [-9.634, -4.088, 1.927], [-3.854, 0.0, 1.927], [-5.781, -4.088, 1.927], [-9.634, -2.725, 3.854], [-7.708, 4.088, 3.854], [-1.927, -2.725, 3.854], [-3.854, -6.812, 3.854], [-5.781, -2.725, 3.854], [-7.708, -6.812, 3.854], [-5.781, 2.725, 3.854], [-7.708, -1.362, 3.854], [-5.781, -8.175, 3.854], [-3.854, -1.362, 3.854], [-7.709, -0.005, 5.78], [-9.636, -4.093, 5.776], [-3.856, -10.904, 5.778], [-1.928, -4.094, 5.775], [-3.856, -0.004, 5.777], [-5.783, -4.093, 5.777], [-7.71, -5.453, 5.776], [-5.783, 1.355, 5.774], [-3.856, -5.453, 5.777], [-5.783, -9.544, 5.775], [-7.712, -6.824, 7.695], [-3.856, -1.375, 7.697], [-7.71, -1.374, 7.704], [-3.857, -6.825, 7.698], [-7.711, 4.077, 7.701], [-5.786, 2.714, 7.697], [-5.785, -8.184, 7.697], [-1.929, -2.737, 7.699], [-9.637, -2.735, 7.7], [-5.783, -2.735, 7.702], [-3.86, -0.013, 9.62], [-7.712, -0.018, 9.635], [-7.709, -5.46, 9.616], [-7.713, 5.441, 9.626], [-3.857, -5.465, 9.622], [-5.788, 1.344, 9.617], [-1.934, 1.344, 9.617], [-9.637, -4.105, 9.621], [-5.782, -4.106, 9.624], [-1.931, -4.109, 9.62], [-3.861, -1.394, 11.537], [-7.707, -1.397, 11.559], [-7.712, -6.848, 11.526], [-7.72, 4.058, 11.541], [-3.857, -6.862, 11.533], [-5.794, 2.723, 11.525], [-5.79, -8.194, 11.537], [-9.63, -2.746, 11.548], [-1.934, -2.738, 11.536], [-5.782, -2.742, 11.548], [-7.7, -0.013, 13.465], [-3.882, 0.032, 13.395], [-7.705, -5.444, 13.398], [-3.849, -5.441, 13.388], [-7.73, 5.429, 13.446], [-5.799, 1.38, 13.44], [-1.941, 1.344, 13.45], [-9.647, -4.122, 13.454], [-1.926, -4.108, 13.441], [-5.777, -4.103, 13.47], [-7.646, -0.793, 16.224], [-3.892, -0.798, 16.1], [-7.752, -6.315, 16.086], [-7.731, 4.71, 16.237], [-3.827, -6.256, 16.149], [-5.844, 2.017, 16.091], [-5.74, -8.869, 16.078], [-9.607, -3.427, 16.089], [-1.992, -3.433, 16.076], [-5.766, -3.463, 16.135], [-10.233, -4.971, 19.537], [-8.277, 0.435, 19.363], [-4.744, -0.578, 19.171], [-6.935, -6.116, 19.156], [-4.248, -3.814, 19.53], [-3.504, -7.011, 19.255], [-2.247, 1.578, 19.737], [-1.273, -1.643, 19.177], [-7.622, -2.822, 19.474], [-5.68, 2.639, 19.663], [-9.419, -3.191, 22.348], [-6.036, -4.286, 22.284], [-2.553, -5.369, 22.274], [-8.698, -6.476, 22.452], [-5.206, -7.551, 22.426], [-7.57, 2.28, 22.324], [-4.05, 1.163, 22.467], [-0.577, 0.094, 22.358], [-6.752, -0.983, 22.182], [-3.254, -2.074, 22.151]]}}, {"contact_face": "(110)", "contact_strains_percent": [-5.5, -5.5], "area_angstrom2": 63.0, "formula": "Ga43P45Pb26", "electron_barrier_eV": 1.48, "hole_barrier_eV": 0.75, "interface_energy_J_per_m2": 0.72, "k_mesh": [4, 4, 1], "largest_force_eV_per_angstrom": 0.064, "relaxation_settled": true, "thickest_mixed_layer_angstrom": 0.0, "contact_atoms": 26, "contact_atoms_over_3.6_angstrom_from_the_semiconductors": 16, "structure_from_the_learned_potential": {"lattice_angstrom": [[3.854, 5.45, 0.0], [-7.707, 5.45, 0.0], [3.849, -2.757, 42.181]], "species": ["Pb", "Pb", "Pb", "Pb", "Pb", "Pb", "Pb", "P", "P", "P", "Ga", "Ga", "Ga", "P", "Ga", "Ga", "P", "P", "P", "P", "P", "Ga", "Ga", "Ga", "Ga", "Ga", "Ga", "P", "P", "P", "Ga", "P", "Ga", "P", "Ga", "P", "Ga", "P", "Ga", "P", "Ga", "P", "Ga", "P", "Ga", "P", "Ga", "P", "Ga", "P", "Ga", "P", "Ga", "P", "Ga", "P", "Ga", "P", "Ga", "P", "Ga", "P", "Ga", "P", "Ga", "P", "Ga", "P", "Ga", "P", "Ga", "P", "P", "P", "P", "Ga", "Ga", "Ga", "Ga", "Ga", "Ga", "P", "P", "P", "P", "P", "Ga", "Ga", "P", "Ga", "Ga", "Ga", "P", "P", "P", "Pb", "Pb", "Pb", "Pb", "Pb", "Pb", "Pb", "Pb", "Pb", "Pb", "Pb", "Pb", "Pb", "Pb", "Pb", "Pb", "Pb", "Pb", "Pb"], "cartesian_positions_angstrom": [[2.446, 5.305, -17.5], [-2.489, 6.702, -17.604], [-3.911, 4.411, -15.979], [-5.785, 7.703, -16.256], [-1.276, 2.697, -15.98], [-2.996, 8.982, -15.287], [-0.039, 5.238, -14.065], [2.061, 6.859, -13.61], [-2.03, 7.024, -13.586], [-5.779, 6.899, -13.536], [-3.859, 5.592, -13.369], [-3.768, 10.941, -13.329], [-1.886, 2.71, -11.602], [-3.829, 4.075, -11.581], [-1.912, 8.173, -11.541], [-5.799, 8.215, -11.561], [-0.005, 4.126, -11.584], [-3.841, 9.534, -11.477], [1.93, 6.818, -9.649], [-5.769, 6.82, -9.643], [-1.918, 6.813, -9.622], [-3.841, 5.448, -9.641], [0.005, 5.457, -9.64], [-3.847, 10.921, -9.584], [-1.924, 2.732, -7.719], [-5.77, 8.176, -7.709], [-1.922, 8.181, -7.701], [-3.849, 4.093, -7.709], [0.008, 4.085, -7.716], [-3.849, 9.541, -7.68], [-3.85, 5.453, -5.779], [-1.922, 6.812, -5.779], [-7.706, 5.459, -5.766], [-5.777, 6.814, -5.778], [0.005, 5.448, -5.783], [-1.926, 1.366, -5.786], [-1.927, 8.175, -3.854], [-3.854, 4.088, -3.854], [-5.781, 8.175, -3.854], [-3.854, 9.538, -3.854], [-1.927, 2.725, -3.854], [0.0, 4.088, -3.854], [-3.854, 5.45, -1.927], [-1.927, 6.812, -1.927], [-7.708, 5.45, -1.927], [-5.781, 6.812, -1.927], [0.0, 5.45, -1.927], [-1.927, 1.362, -1.927], [-1.927, 8.175, 0.0], [-3.854, 4.088, 0.0], [-5.781, 8.175, 0.0], [-3.854, 9.538, 0.0], [-1.927, 2.725, 0.0], [0.0, 4.088, 0.0], [-3.854, 5.45, 1.927], [-1.927, 6.812, 1.927], [-7.708, 5.45, 1.927], [-5.781, 6.812, 1.927], [0.0, 5.45, 1.927], [-1.927, 1.362, 1.927], [-1.927, 8.175, 3.854], [-3.854, 4.088, 3.854], [-5.781, 8.175, 3.854], [-3.854, 9.538, 3.854], [-1.927, 2.725, 3.854], [0.0, 4.088, 3.854], [-3.857, 5.451, 5.78], [-1.928, 6.809, 5.777], [-7.713, 5.456, 5.769], [-5.784, 6.811, 5.778], [-0.002, 5.446, 5.785], [-1.933, 1.364, 5.785], [-3.862, 9.533, 7.679], [-0.005, 4.079, 7.714], [-3.861, 4.085, 7.706], [-1.934, 8.173, 7.702], [-5.784, 8.168, 7.713], [-1.936, 2.725, 7.72], [-3.868, 10.91, 9.585], [-0.014, 5.444, 9.643], [-3.858, 5.437, 9.641], [-1.935, 6.802, 9.621], [-5.788, 6.806, 9.644], [1.909, 6.808, 9.647], [-3.865, 9.519, 11.474], [-0.031, 4.11, 11.587], [-5.825, 8.199, 11.564], [-1.936, 8.157, 11.543], [-3.854, 4.062, 11.579], [-1.911, 2.695, 11.602], [-3.795, 10.92, 13.33], [-3.886, 5.578, 13.365], [-5.806, 6.882, 13.542], [-2.057, 7.006, 13.585], [2.036, 6.841, 13.609], [-0.064, 5.226, 14.065], [-3.039, 8.961, 15.286], [-1.325, 2.7, 15.974], [-5.832, 7.698, 16.265], [-3.962, 4.402, 15.973], [-2.504, 6.684, 17.586], [2.44, 5.301, 17.51], [-3.419, 2.188, 18.666], [-5.888, 5.275, 18.492], [-0.343, 4.216, 19.062], [-4.352, 8.227, 19.731], [2.257, 5.754, 20.797], [-1.563, 8.497, 21.396], [0.727, 2.436, 21.588], [-3.117, 5.165, 20.569], [-4.202, 6.941, 23.098], [-0.528, 5.489, 22.462], [-7.256, 4.92, 23.525], [-2.025, 2.531, 23.703]]}, "structure_relaxed_in_r2scan": {"lattice_angstrom": [[3.854, 5.45, 0.0], [-7.707, 5.45, 0.0], [3.865, -2.796, 42.126]], "species": ["Pb", "Pb", "Pb", "Pb", "Pb", "Pb", "Pb", "P", "P", "P", "Ga", "Ga", "Ga", "P", "Ga", "Ga", "P", "P", "P", "P", "P", "Ga", "Ga", "Ga", "Ga", "Ga", "Ga", "P", "P", "P", "Ga", "P", "Ga", "P", "Ga", "P", "Ga", "P", "Ga", "P", "Ga", "P", "Ga", "P", "Ga", "P", "Ga", "P", "Ga", "P", "Ga", "P", "Ga", "P", "Ga", "P", "Ga", "P", "Ga", "P", "Ga", "P", "Ga", "P", "Ga", "P", "Ga", "P", "Ga", "P", "Ga", "P", "P", "P", "P", "Ga", "Ga", "Ga", "Ga", "Ga", "Ga", "P", "P", "P", "P", "P", "Ga", "Ga", "P", "Ga", "Ga", "Ga", "P", "P", "P", "Pb", "Pb", "Pb", "Pb", "Pb", "Pb", "Pb", "Pb", "Pb", "Pb", "Pb", "Pb", "Pb", "Pb", "Pb", "Pb", "Pb", "Pb", "Pb"], "cartesian_positions_angstrom": [[2.361, 5.329, -17.522], [-2.492, 6.622, -17.586], [-3.994, 4.372, -16.002], [-5.856, 7.695, -16.182], [-1.304, 2.731, -15.931], [-3.054, 8.921, -15.332], [-0.016, 5.247, -14.075], [2.077, 6.85, -13.589], [-2.017, 7.026, -13.578], [-5.763, 6.884, -13.508], [-3.832, 5.595, -13.386], [-3.756, 10.914, -13.379], [-1.868, 2.709, -11.598], [-3.813, 4.071, -11.593], [-1.908, 8.178, -11.548], [-5.789, 8.23, -11.556], [0.003, 4.127, -11.578], [-3.83, 9.543, -11.489], [1.936, 6.82, -9.646], [-5.759, 6.821, -9.65], [-1.91, 6.816, -9.631], [-3.834, 5.447, -9.656], [0.013, 5.455, -9.643], [-3.84, 10.926, -9.596], [-1.918, 2.731, -7.719], [-5.766, 8.176, -7.713], [-1.918, 8.177, -7.705], [-3.846, 4.094, -7.717], [0.014, 4.09, -7.714], [-3.842, 9.544, -7.69], [-3.849, 5.45, -5.784], [-1.919, 6.813, -5.78], [-7.703, 5.455, -5.772], [-5.774, 6.816, -5.783], [0.007, 5.447, -5.784], [-1.923, 1.369, -5.786], [-1.927, 8.175, -3.854], [-3.854, 4.088, -3.854], [-5.781, 8.175, -3.854], [-3.854, 9.538, -3.854], [-1.927, 2.725, -3.854], [0.0, 4.088, -3.854], [-3.854, 5.45, -1.927], [-1.927, 6.812, -1.927], [-7.708, 5.45, -1.927], [-5.781, 6.812, -1.927], [0.0, 5.45, -1.927], [-1.927, 1.362, -1.927], [-1.927, 8.175, 0.0], [-3.854, 4.088, 0.0], [-5.781, 8.175, 0.0], [-3.854, 9.538, 0.0], [-1.927, 2.725, 0.0], [0.0, 4.088, 0.0], [-3.854, 5.45, 1.927], [-1.927, 6.812, 1.927], [-7.708, 5.45, 1.927], [-5.781, 6.812, 1.927], [0.0, 5.45, 1.927], [-1.927, 1.362, 1.927], [-1.927, 8.175, 3.854], [-3.854, 4.088, 3.854], [-5.781, 8.175, 3.854], [-3.854, 9.538, 3.854], [-1.927, 2.725, 3.854], [0.0, 4.088, 3.854], [-3.856, 5.447, 5.786], [-1.926, 6.81, 5.779], [-7.71, 5.453, 5.773], [-5.781, 6.814, 5.782], [0.0, 5.444, 5.786], [-1.93, 1.367, 5.786], [-3.854, 9.538, 7.689], [0.002, 4.083, 7.714], [-3.859, 4.088, 7.717], [-1.931, 8.171, 7.706], [-5.779, 8.169, 7.716], [-1.931, 2.726, 7.72], [-3.858, 10.916, 9.598], [-0.005, 5.446, 9.644], [-3.851, 5.438, 9.659], [-1.927, 6.807, 9.63], [-5.776, 6.812, 9.653], [1.918, 6.812, 9.647], [-3.851, 9.532, 11.49], [-0.019, 4.116, 11.578], [-5.811, 8.219, 11.561], [-1.929, 8.167, 11.548], [-3.835, 4.06, 11.595], [-1.89, 2.698, 11.6], [-3.778, 10.903, 13.381], [-3.857, 5.579, 13.395], [-5.786, 6.874, 13.516], [-2.04, 7.011, 13.575], [2.053, 6.836, 13.591], [-0.04, 5.232, 14.077], [-3.088, 8.894, 15.327], [-1.349, 2.723, 15.934], [-5.898, 7.678, 16.197], [-4.036, 4.355, 16.007], [-2.505, 6.603, 17.571], [2.382, 5.314, 17.543], [-3.466, 2.276, 18.648], [-5.975, 5.373, 18.603], [-0.352, 4.121, 19.057], [-4.319, 8.204, 19.702], [2.288, 5.81, 20.731], [-1.537, 8.548, 21.432], [0.789, 2.384, 21.504], [-3.055, 5.126, 20.614], [-4.21, 6.826, 23.076], [-0.482, 5.452, 22.46], [-7.303, 4.994, 23.501], [-2.121, 2.599, 23.553]]}}], "notes_on_the_results": {"notes": ["the search could add or remove atoms at the chemical potentials given, as if from a reservoir, and the interface energy includes what that gained; had the two crystals been their only source, with pure elements left over, the same cells would give 0.83 J/m², or less if those elements reacted in turn", "in cell 3 the thin contact has sheared, changed its structure or lost its order, as most atoms in its middle have left its crystal's sites, and the interface energy includes what that gained"]}, "run_times": ["structure search with the learned potential PET-MAD, 3 runs (114 to 198 atoms): 682 to 845 s each on 16 vCPUs (AMD EPYC).", "r²SCAN relaxation in our DFT code (198 atoms): 376 s on 60 vCPUs (Intel Xeon).", "r²SCAN single point in our DFT code (198 atoms): 701 s on 60 vCPUs (Intel Xeon).", "r²SCAN relaxation in our DFT code, 2 runs (114 to 190 atoms): 63 to 289 s each on 16 vCPUs (AMD EPYC).", "r²SCAN single point in our DFT code (190 atoms): 118 s on 60 vCPUs (Intel Xeon).", "r²SCAN single point in our DFT code (114 atoms): 107 s on 16 vCPUs (AMD EPYC)."]}